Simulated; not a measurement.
{"formula": "Cd2Si2AsP3", "space_group": "C2", "property": "point defect", "of": {"defect": "As vacancy"}, "method": {"name": "HSE06 supercell at one k-point, with the atoms held where r²SCAN left them after a search in PBEsol, and corrected for its size", "program": "VASP 6.6.1, with our DFT code for the band gap and the permittivities, and pydefect 0.10.1 for the correction", "known_error": "Seven anion vacancies' levels were 0.5 eV from measured ones on average."}, "notes": ["Charges from +3 to −3 were calculated, in a supercell of 48 atoms whose images lie 10.5 Å apart. There, at one mean-value k-point, away from Γ, VASP relaxed 21 defect structures with PBEsol, and then, with r²SCAN, the best at each charge that the defect held. A relaxation stops, often at its first step in the second functional, once it is predicted to gain under 4 meV more in the first or 8 meV in the second, and that gain is counted. One that runs out of steps may have up to 50 meV left. The size correction (after Kumagai and Oba) uses a static permittivity of 12.1 to 12.8 by axis.", "Only the nearest neighbours are listed, so longer bonds may be left out.", "The remaining notes are on the crystal's structure and ground state.", "The gap in r²SCAN is typically 20 to 30% too narrow, by our tests."], "caution": "Some of these results are doubtful; see the notes after them.", "structure": {"cell": {"a": 12.007, "b": 5.73, "c": 5.77, "beta": 118.15}, "sites": [["Cd", "4c", 0.1289, 0, 0.8713], ["Si", "4c", 0.1271, 0.4871, 0.3822], ["As", "2a", 0, 0.7016, 0], ["P", "2b", 0, 0.2861, 0.5], ["P", "4c", 0.2497, 0.2394, 0.2969]], "relaxed_in": "r²SCAN", "starting_structure": "a calculated one from the Open Quantum Materials Database"}, "values": {"host_band_gap_eV": 1.91, "stable_charges": [3, 2, 1, 0, -1], "transition_levels": [{"charges": "+3/+2", "above_valence_band_eV": 0.24, "below_conduction_band_eV": 1.67}, {"charges": "+2/+1", "above_valence_band_eV": 0.32, "below_conduction_band_eV": 1.59}, {"charges": "+1/0", "above_valence_band_eV": 0.67, "below_conduction_band_eV": 1.24}, {"charges": "0/-1", "above_valence_band_eV": 0.76, "below_conduction_band_eV": 1.15}]}, "ground_state": {"method": "r²SCAN", "program": "our DFT code", "energy_above_hull_meV_per_atom": 3, "magnetic_order": "none"}, "notes_on_the_results": {"notes": ["VASP then ran HSE06 on seven of the defect's structures and on the perfect cell, with the atoms held. Those are the states that were stable in r²SCAN or might become so, and the hybrid hasn't tested any other charge. The valence-band top is the perfect cell's highest level, moved by r²SCAN's step from its k-point to the true top, and the gap of 1.9 eV is HSE06's by our DFT code.", "As the Fermi level rises through the gap, the defect's charge goes from +3 to +2, then +1, then 0, then −1. (+3/+2) lies 0.24 eV above the valence-band top and 1.67 eV below the conduction-band bottom. (+2/+1) lies 0.32 eV above the valence-band top and 1.59 eV below the conduction-band bottom. (+1/0) lies 0.67 eV above the valence-band top and 1.24 eV below the conduction-band bottom. (0/−1) lies 0.76 eV above the valence-band top and 1.15 eV below the conduction-band bottom.", "Counting from the valence-band top, the study from r²SCAN's energies, in the same gap, has (+3/+2) at 0.18 eV; (+2/+1) at 0.22 eV; (+1/0) at 0.68 eV; (0/−1) at 0.75 eV.", "At a charge of +3, its 2 nearest Si (at first 2.35 Å away) move about 0.55 Å outwards, and its 2 nearest Cd (at first 2.64 Å away) move about 0.3 Å outwards. At a charge of +2, with one unpaired electron and 51% of the atoms' spin on one Si, its 2 nearest Si (at first 2.35 Å away) move by up to 0.5 Å outwards, and its 2 nearest Cd (at first 2.64 Å away) move about 0.25 Å outwards. At a charge of +1, its 2 nearest Si (at first 2.35 Å away) move about 0.2 Å inwards, and its 2 nearest Cd (at first 2.64 Å away) move about 0.2 Å outwards. At a charge of 0, with one unpaired electron and 53% of the atoms' spin on two Si, its 2 nearest Si (at first 2.35 Å away) move about 0.2 Å inwards, and its 2 nearest Cd (at first 2.64 Å away) move about 0.05 Å inwards. At a charge of −1, one Cd atom nearby moves 1.5 Å towards the site, and then has 2 Si at 2.74 to 2.78 Å, 2 P at 2.88 to 2.96 Å and 2 Cd at 3.39 to 3.65 Å.", "That near the valence-band top, and at so high a charge, (+3/+2) may not lie in the gap at all, given the error of the correction for the cell's size.", "The charges +2 and 0 are stable by 0.04 eV at most, which is within this method's error, so they may not all be stable."]}, "run_times": {"this_property": ["Our DFT code, r²SCAN single point (8 atoms, 60 k-points): 8 s on 4 vCPUs (AMD EPYC).", "Our DFT code, HSE06 single point with band energies (8 atoms, 60 k-points, bands at 5 k-points): 96 s on 16 vCPUs (AMD EPYC).", "Our DFT code, r²SCAN single point with band energies (8 atoms, 5×5×5 k-mesh, bands at 4 k-points): 11 s on 4 vCPUs (AMD EPYC).", "Our DFT code, r²SCAN DFPT Γ-point phonons, permittivity and Born charges with their ground state (8 atoms, 96 k-points, further k-points of its own for the field's response): 45 s on 16 vCPUs (AMD EPYC).", "pydefect, finite-size charge corrections, 31 runs: 2 to 3 s each on 4 vCPUs, summing to 68 s.", "Its runs, timed or not, include those on the perfect crystal, and the semilocal search for the defect's structures."]}}